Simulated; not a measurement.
{"formula": "ScZrPd2Sn2", "space_group": "R3m", "property": "Mössbauer parameters", "of": {"nucleus": "119Sn"}, "method": {"name": "r²SCAN", "program": "dft", "known_error": "In our tests its isomer shifts missed 27 measured ones by 0.12 mm/s on average, and its splittings were typically a quarter off, and too large for tin(II)."}, "notes": ["The parameters are for atoms at rest. Velocities are for the γ ray of 23.87 keV. The splitting has the sign of eQVzz, for the excited level's tabulated quadrupole moment Q of −132 mb (Stone, IAEA, INDC(NDS)-0833, 2021). A site's number counts its element's sites in the structure's order.", "The isomer shift is against CaSnO₃ or SnO₂, from the density at the nucleus by a straight line that is fitted to the measured shifts of 27 sites. How well it ranks similar crystals hasn't been tested.", "Spin–orbit coupling is left out, which can move the gradients at and beside Sn. In our tests it moved some heavy elements' by next to nothing, and Bi's in Bi₂Se₃ by over half."], "structure": {"cell": {"a": 4.499, "c": 22.098}, "sites": [["Sc", "3a", 0, 0, 0], ["Zr", "3a", 0, 0, 0.4977], ["Pd", "3a", 0, 0, 0.1249], ["Pd", "3a", 0, 0, 0.6227], ["Sn", "3a", 0, 0, 0.2492], ["Sn", "3a", 0, 0, 0.7485]], "relaxed_in": "r²SCAN", "starting_structure": "a guess, made by putting other elements into another crystal's structure, and relaxing or resizing it with learned potentials"}, "values": {"sites": {"Sn1": {"isomer_shift_mm_per_s": 1.64, "quadrupole_splitting_mm_per_s": 0.04, "Vzz_1e21_V_per_m2": -0.44, "asymmetry": 0, "Vzz_axis": "along c (towards a neighbouring Pd)"}, "Sn2": {"isomer_shift_mm_per_s": 1.6, "quadrupole_splitting_mm_per_s": 0.03, "Vzz_1e21_V_per_m2": -0.3, "asymmetry": 0, "Vzz_axis": "along c (towards a neighbouring Pd)"}}, "mean_isomer_shift_mm_per_s": 1.62}, "ground_state": {"method": "r²SCAN", "program": "dft", "energy_above_hull_meV_per_atom": 12, "magnetic_order": "none"}, "notes_on_the_results": {"notes": ["By Löwdin's projections, Sn1's valence shell holds 1.42 s and 3.18 p electrons, of which the p orbital along the axis of Vzz holds 1.06 electrons, and the two across it 1.06 each on average; Sn2's valence shell holds 1.41 s and 3.27 p electrons, of which the p orbital along the axis of Vzz holds 1.10 electrons, and the two across it 1.09 each on average. These counts move charge from anions to cations, so they compare only between sites with like neighbours, and to about 0.03 electron. In our tests an imbalance of under 0.2 electron followed the gradient poorly. In a few test crystals an s electron was worth about +3.6 mm/s of shift, and a p electron −0.4."]}, "run_times": {"this_property": ["r²SCAN single point with electric field gradients (6 atoms, 2,916 k-points): 17 s on 16 vCPUs (AMD EPYC).", "r²SCAN single point with electric field gradients (6 atoms, 1,372 k-points): 30 s on 4 vCPUs (AMD EPYC).", "r²SCAN single point (6 atoms, 864 k-points): 29 s on 4 vCPUs (AMD EPYC).", "Together these used 8.5 vCPU-minutes."]}}